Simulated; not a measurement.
{"formula": "Sc8Si3Te4S", "space_group": "R-3m", "property": "plasma frequency and Fermi velocity", "method": {"name": "r²SCAN", "program": "The DFT code and BoltzTraP2 26.3.1", "known_error": "In our tests on 28 metals, its plasma frequencies missed the measured ones by 13% in the median and were mostly too high, most of all in the magnets Fe and FeSn, at 1.7 and 2.6 times the measured."}, "notes": ["BoltzTraP2 interpolated the bands from 189 irreducible k-points. The sums over the Fermi surface are at 300 K, without spin–orbit coupling. The plasma frequency is Drude's, unscreened. All electrons are taken to have one mean free path λ, which isn't calculated. Correlations that make electrons heavier are left out."], "structure": {"cell": {"a": 7.929, "c": 19.992}, "sites": [["Sc", "6c", 0, 0, 0.2391], ["Sc", "18h", 0.1647, 0.8353, 0.0957], ["Si", "9d", 0.5, 0, 0.5], ["Te", "3a", 0, 0, 0], ["Te", "9e", 0.5, 0, 0], ["S", "3b", 0, 0, 0.5]], "relaxed_in": "r²SCAN", "starting_structure": "a calculated one from the Alexandria database"}, "values": {"plasma_frequency_eV": 3.1, "rms_fermi_velocity_1e5_m_per_s": 4.93, "resistivity_times_mean_free_path_1e-16_ohm_m2": 26.4, "lowest_plasma_frequency_eV": 2.46, "highest_plasma_frequency_eV": 3.37, "resistivity_times_mean_free_path_along_best_axis_1e-16_ohm_m2": 22.8, "resistivity_times_mean_free_path_along_worst_axis_1e-16_ohm_m2": 38.4}, "ground_state": {"method": "r²SCAN", "program": "dft", "energy_above_hull_meV_per_atom": 18, "magnetic_order": "none"}, "notes_on_the_results": {"notes": ["The plasma frequency is 3.37 eV in the ab plane and 2.46 along c, with a root mean square of 3.10. On their own k-mesh, these sums have 0.34 states per eV and atom at the Fermi level.", "The resistivity times λ is 22.8 × 10⁻¹⁶ Ω m² in the ab plane and 38.4 along c, with a harmonic mean of 26.4."]}, "run_times": {"this_property": ["r²SCAN single point with band energies, 5 runs (16 atoms, 5×5×5 k-mesh): from 9 s (bands at 32 k-points) to 30 s (bands at 320 k-points) on 16 vCPUs (AMD EPYC), summing to 93 s.", "BoltzTraP2, band interpolation and Boltzmann transport, 3 runs (16 atoms, 4 bands): from 2 s (32 irreducible k-points) to 2 s (189 irreducible k-points) on 4 vCPUs (AMD EPYC), summing to 6 s.", "Together these used 25 vCPU-minutes."]}}